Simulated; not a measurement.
{"formula": "CaFeO2I", "space_group": "C2/m", "property": "Bader charges", "method": {"name": "r²SCAN+U (U = 2.5 eV on Fe), with Bader's analysis of the density", "program": "our DFT code", "known_error": "In our tests on over 100 crystals, our DFT code's and VASP's mean charges of an element differed by 0.01 e in the median, and by about 0.3 e at most, in perchlorates, where our DFT code's match a calculation with all the electrons."}, "notes": ["A Bader charge is not an oxidation state: in a salt it's usually smaller, and in an alloy it also counts how the atoms share the space.", "Our own script averages the atoms' charges, and gives any maximum of the density on a bond between two like atoms of a non-metal or metalloid to those atoms.", "The values leave out spin–orbit coupling.", "The remaining notes are on the crystal's structure and ground state.", "In our tests on oxides, the gap in r²SCAN with a U missed measured ones by 0.5 eV on average, and was about as often too wide as too narrow.", "r²SCAN+U can choose the wrong magnetic order, or give one to a crystal that really has none."], "caution": "The crystal's structure or ground state is in some doubt; see the notes after the results.", "structure": {"cell": {"a": 9.971, "b": 3.955, "c": 10.973, "beta": 100.94}, "sites": [["Ca", "4i", 0.0919, 0, 0.2239], ["Fe", "4i", 0.3618, 0, 0.0001], ["O", "4i", 0.1769, 0, 0.036], ["O", "4i", 0.4802, 0, 0.8731], ["I", "4i", 0.1712, 0, 0.6522]], "relaxed_in": "r²SCAN+U (U = 2.5 eV on Fe)", "starting_structure": "a calculated one from the Open Quantum Materials Database"}, "values": {"mean_charges_e": {"Ca": 1.58, "Fe": 1.84, "O": -1.33, "I": -0.77}, "mean_basin_volumes_Å3": {"Ca": 13.8, "Fe": 8.9, "O": 14.7, "I": 53.1}}, "ground_state": {"method": "r²SCAN+U", "program": "our DFT code", "energy_above_hull_meV_per_atom": 28, "magnetic_order": "antiferromagnetic"}, "notes_on_the_results": {"notes": ["The remaining notes are on the crystal's structure and ground state.", "The crystal's relaxation moved far from the starting structure."]}, "run_times": {"this_property": ["Our DFT code, r²SCAN+U single point with Bader charges (20 atoms, 105 k-points, spin-polarised): 1.8 min on 16 vCPUs (Intel Xeon)."]}}